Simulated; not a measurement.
{"formula": "Ag2Ta4O11", "space_group": "R-3c", "property": "point defect", "of": {"defect": "O vacancy", "site": ["O", "36f", 0.0347, 0.2768, 0.531]}, "method": {"name": "r²SCAN supercell at one k-point, searched from several starting structures in PBEsol, corrected for its size, and set against HSE06's band edges", "program": "VASP 6.6.1, with our DFT code for the band edges and the permittivity, and pydefect 0.10.1 for the correction", "known_error": "Seven anion vacancies' levels were 0.6 eV from measured ones on average; formation energies were 0.5 eV off for Schottky and Frenkel pairs, nearly all in halides, and a like calculation of neutral oxygen vacancies was 0.8 eV off."}, "notes": ["Charges from +2 to 0 were calculated, in a supercell of 102 atoms whose images lie 10.8 Å apart. There, at one mean-value k-point, away from Γ, VASP relaxed nine defect structures with PBEsol, and then, with r²SCAN, the best at each charge that the defect held. A relaxation stops, often at its first step in the second functional, once it is predicted to gain under 4 meV more in the first or 8 meV in the second, and that gain is counted. One that runs out of steps may have up to 50 meV left. The size correction (after Kumagai and Oba) uses a static permittivity of 59 to 107 by axis. Of three sites it is on the one that is lowest at a charge of +2, by 0.19 and 0.25 eV in PBEsol. Its other charges were started only there, and on another site its levels may differ.", "Only the nearest neighbours are listed, so longer bonds may be left out. In such a compound of Ta, HSE06's gap may be too wide as well as too narrow, and the levels' depths err with it. The edges' error also passes into the formation energies of charged states, and of those with a shallow or localised carrier.", "The remaining notes are on the crystal's structure and ground state.", "r²SCAN puts Cu's and Ag's filled d levels too high, so such a compound's gap is typically 0.8 to 1.5 eV too narrow, and can close."], "caution": "Some of these results are doubtful; see the notes after them.", "values": {"host_band_gap_eV": 4.13, "stable_charges": [2, 0], "further_charges_may_be_stable": true, "transition_levels": [{"charges": "+2/0", "above_valence_band_eV": 2.76, "below_conduction_band_eV": 1.37}], "formation_energy_with_fermi_level_at_valence_band_top_eV": {"+2": -1.6, "+1": 1.35, "0": 3.92}, "formation_energy_with_fermi_level_in_mid_gap_eV": 2.53, "growth_for_these_energies": {"chemical_potentials_from_elements_at_0_K_eV": {"O": -0.91}, "in_equilibrium_with": ["elemental Ag", "solid Ta₂O₅ (structure by analogy)"]}, "capture_of_a_carrier": {"charge_before": 0, "captures": "hole", "zero_phonon_line_eV": 2.58, "relaxation_energy_eV": 0.87, "mean_phonon_energy_meV": 46, "huang_rhys_factor": null, "classical_barrier_to_nonradiative_capture_eV": 0.84, "emission_peak_if_radiative_eV": 1.71, "emission_width_at_300_K_eV": 0.56}}, "structure": {"cell": {"a": 6.213, "c": 36.957}, "sites": [["Ag", "12c", 0, 0, 0.1707], ["Ta", "6b", 0, 0, 0], ["Ta", "18e", 0.3635, 0, 0.25], ["O", "12c", 0, 0, 0.0932], ["O", "18e", 0.752, 0, 0.25], ["O", "36f", 0.0347, 0.2768, 0.531]], "relaxed_in": "r²SCAN", "starting_structure": "a calculated one from the Materials Project"}, "ground_state": {"method": "r²SCAN", "program": "our DFT code", "energy_above_hull_meV_per_atom": 0, "magnetic_order": "none"}, "notes_on_the_results": {"notes": ["Aligned by the mean electrostatic potential, HSE06's valence-band top lies 0.83 eV below r²SCAN's, and its conduction-band bottom 0.47 eV above r²SCAN's, whose gap is 2.83 eV with the supercell's settings. These values leave out spin–orbit coupling, which narrows the ground state's gap by 0.04 eV. Unless it is said below, a deep level stays put while those edges move, so its depth changes by that edge's shift.", "The level (+2/0) takes more than one electron at once (negative U), and there the charge +1 lies 0.19 eV higher.", "At a charge of +2, its 2 nearest Ta (at first 1.98 Å away) move about 0.3 Å outwards. At a charge of 0, one Ag atom nearby moves 1.3 Å towards the site, and then has 5 O at 2.58 to 3.10 Å, 1 Ag at 2.64 Å and 2 Ta at 2.87 to 2.90 Å.", "By these energies the crystal can't form from O₂ at 1000 K and 1 bar (−1.10 eV for O), so the growth that needs the least of that gas is taken, whether or not it is the best.", "At a charge of 0 the defect can capture a hole from the valence-band top, which frees 2.58 eV. The atoms then move, by 7.8 amu^½ Å in mass-weighted distance, and give 0.87 eV to phonons, so the emission peaks at 1.71 eV. Of that relaxation, 0.28 eV is the correction for the cell's size, mostly for the ions' polarisation beyond it. The motion and its forces are only those within the cell. By the forces that set off that motion, the phonons' mean energy is 46 meV, and so the Huang–Rhys factor is 19. That makes the band 0.47 eV wide at half its height in the cold, and 0.56 eV at 300 K. The two states' parabolas cross 0.84 eV up, which is the classical barrier to capture without light. Any error in HSE06's gap passes into these energies. This capture is at the level (+1/0), 2.58 eV above the valence-band top and 1.55 eV below the conduction-band bottom. That isn't among the levels above, since the state at a charge of +1 misses being stable by 0.19 eV where it comes nearest. In that state, with one unpaired electron and 42% of the atoms' spin on two Ag, one Ag atom nearby moves 1.0 Å towards the site, and then has 5 O at 2.49 to 2.97 Å and 1 Ag at 2.81 Å. Stiff modes rule the phonons' mean energy, and far softer ones the atoms' motion, so that Huang–Rhys factor can't be trusted. The hole is taken from its band's edge, though by this method it first traps itself in this crystal, by 0.73 eV, which would lower the zero-phonon line by as much. In our tests in GaN, this method's emission peaks were 0.15 to 0.9 eV too low.", "No run was made at a negative charge, since the search stops where PBEsol shows no level of the defect's own for more electrons, so such a state isn't ruled out.", "With the Fermi level less than 0.80 eV above the valence-band top its energy is below zero, so it would form until it had pushed the Fermi level back."]}, "run_times": {"this_property": ["Our DFT code, r²SCAN single point (34 atoms, 32 k-points): 22 s on 4 vCPUs (Intel Xeon Platinum 8259CL).", "Our DFT code, HSE06 single point with band energies (34 atoms, 32 k-points, bands at 2 k-points): 96 s on 16 vCPUs (AMD EPYC).", "Our DFT code, r²SCAN single point with band energies (34 atoms, 50 k-points, bands at 4 k-points): 31 s on 4 vCPUs (Intel Xeon Platinum 8124M).", "Our DFT code, r²SCAN DFPT Γ-point phonons, permittivity and Born charges with their ground state (34 atoms, 49 k-points, further k-points of its own for the field's response): 2.8 min on 16 vCPUs (AMD EPYC).", "pydefect, finite-size charge corrections, 11 runs: 2 to 3 s each on 4 vCPUs, summing to 25 s.", "Its runs, timed or not, include those on the perfect crystal, and any on an element, but not those behind its hull of competing phases."]}}